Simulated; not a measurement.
{"step": "Al(CH3)Cl2* → Al(CH3)Cl* + Cl*", "face": "Rh(100)", "about": "Part of a network of reactions for the thermal atomic layer deposition of Rh on itself. The slab was cut from the crystal at rev-vdW-DF2's lattice (a = 3.811 Å), and is 7.6 Å thick, with its lowest 60% of atoms held. In rev-vdW-DF2 its surface energy is 14% above that of the lowest face that was tried, (111). In rev-vdW-DF2's tests of this slab with Cl, CO and an adatom, a finer k-mesh than the energies' moved an energy of adsorption by up to 0.01 eV (0.6%), a wider cell (where the site was the same) by 0.007 eV (0.4%), and more held layers by 0.02 eV (1.1%), where the percentages are of those energies' mean size.", "method": "Plane-wave PAW DFT in our DFT code. rev-vdW-DF2 made the structures and vibrations, from starts that learned potentials proposed, and r²SCAN+rVV10, optB88-vdW and RPBE are single points on those structures. optB88-vdW is close kin to rev-vdW-DF2, so their agreement shows little, and RPBE has no dispersion, so it binds large fragments too weakly. A star marks what is adsorbed. Each fragment is alone in its cell on a clean face, where a film that grows is crowded and rough. Energies are electronic, with no zero-point energy unless they say so. The slab is Rh80, with its lowest 48 atoms held, in a cell of 1.16 nm² by 25 Å, with a dipole correction. Its k-mesh is 2×2 shifted for structures and 3×3 for energies, which are extrapolated from a Gaussian smearing of 0.2 eV. Each energy had a search for lower electronic states. rev-vdW-DF2's also tested for a magnet, and the other methods have spin only where it found one. Wavenumbers are with the slab held still, so by the reduced mass the stretch of a bond to one of its atoms is too low, by up to about half where that atom is much the lighter. Reactants and products are each at their lowest found, and apart, from runs that aren't among those timed here. Free molecules and solids were relaxed in rev-vdW-DF2 too, in cells and meshes of their own, and each method has one cutoff for them and the slab. Atoms count as bonded within 1.22 times the sum of their covalent radii plus 0.1 Å, and hollows of different stacking aren't told apart.", "search": "The learned potential PET-MAD began 18 scans and 40 guesses with the bonds half made, and refined the lowest, which it also tried at 24 other places. Another learned potential climbed from 32 copies of the lowest tops. DFT tried 4 of the lowest paths, and a lower one may exist. Moves between sites and conformers are taken to be faster than the step. One calculator jumped between all these structures, which is the likely cause of any warning on its trajectory's energy.", "known_errors": ["Against 15 barriers of small molecules on Ru, Rh, Ir and NiAl, derived from measurements (three are those of functionals that match molecular beams, one of them RPBE), the mean absolute error was 0.41 eV (46% of the mean size) in rev-vdW-DF2, 0.50 (55%) in r²SCAN+rVV10, 0.35 (39%) in optB88-vdW and 0.16 (18%) in RPBE. On average rev-vdW-DF2 put the 7 from the gas 0.56 eV (77%) too low, the 5 splittings on the surface 0.29 eV (31%) too low and the 3 recombinations 0.28 eV (22%) too high. In rev-vdW-DF2, 29 differences between them of over 0.2 eV (0.87 on average) were 58% off, and 86% had the right sign. So rev-vdW-DF2 missed our pass mark (0.2 eV and 25%, with differences under 50% off and 85% right in sign). RPBE met it. Trends between faces are barely tested. No measured case had a halogen, a precursor or a large ligand, or was on Mo or a silicide.", "In all 26 whole reactions that were checked against tabulated enthalpies (of metal halides, carbonyls and RuO₄), all four methods put the way from the gaseous precursor to the film too far uphill, by a mean 1.6 to 1.9 eV a molecule (47% to 57% of the mean size). Their spread doesn't show this error, and how it's shared among the steps is unknown.", "A random 162 steps were searched again on PET-MAD alone, about three times as hard and from another seed. In rev-vdW-DF2 its top was over 0.1 eV lower (about 14% of a typical barrier) in 24, and that much higher in 11. Only 10 of the lower ones were converged saddles that lead to the products, and those were at most 0.5 eV lower.", "As a test of the program alone, VASP made r²SCAN+rVV10 single points on the same structures for 1099 steps of smaller fragments without spin. Its barriers differed from our DFT code's by a mean 0.004 eV (0.6% of their mean size), and by at most 0.03."], "outcome": "The top is a saddle that was converged on DFT's forces, with a negative curvature along its mode. DFT relaxations from its two sides gave the structures before and after it. Those could stop at 0.05 eV/Å, so either may be a shelf and no true minimum.", "top_above_the_reactants_eV": {"rev-vdW-DF2": 0.09, "r²SCAN+rVV10": 0.08, "optB88-vdW": 0.11, "RPBE": 0.13, "range": "0.05 eV, 49% of their mean size (0.03 eV without RPBE)"}, "top_above_the_free_molecule_eV": {"rev-vdW-DF2": -2.25, "r²SCAN+rVV10": -2.66, "optB88-vdW": -2.22, "RPBE": -0.96, "range": "1.70 eV, 84% of their mean size (0.44 eV without RPBE)", "signs": "agree"}, "reaction_energy_eV": {"rev-vdW-DF2": -0.41, "r²SCAN+rVV10": -0.51, "optB88-vdW": -0.32, "RPBE": -0.23, "range": "0.28 eV, 76% of their mean size (0.19 eV without RPBE)", "signs": "agree"}, "rates": {"about": "By transition-state theory, at kT/h over the highest in free energy of the top and the two sides, with no tunnelling, diffusion or count of equivalent paths. Where two fragments meet, a constant is per site, and is to be multiplied by both coverages. The adsorbate's atoms vibrate harmonically on a rigid slab, with imaginary modes and those under 50 cm⁻¹ raised to that, which understates the entropy of what is loosely bound.", "°C": [200, 300, 400], "forward": {"rev-vdW-DF2_zero_point_change_to_the_top_eV": -0.01, "rev-vdW-DF2_prefactor_over_the_top_at_300_°C_per_s": "3.5e+12", "log10_rate_constant_per_s": {"rev-vdW-DF2": [11.8, 11.9, 12.0], "r²SCAN+rVV10": [11.9, 12.0, 12.1], "optB88-vdW": [11.5, 11.7, 11.9], "RPBE": [11.3, 11.5, 11.7], "range": [0.6, 0.5, 0.4], "range_without_RPBE": [0.4, 0.3, 0.2]}}, "backward": {"rev-vdW-DF2_zero_point_change_to_the_top_eV": 0.0, "rev-vdW-DF2_prefactor_over_the_top_at_300_°C_per_s": "3.8e+12", "log10_rate_constant_per_s": {"rev-vdW-DF2": [7.3, 8.2, 8.9], "r²SCAN+rVV10": [6.3, 7.4, 8.2], "optB88-vdW": [8.1, 8.9, 9.4], "RPBE": [8.8, 9.5, 9.9], "range": [2.5, 2.1, 1.7], "range_without_RPBE": [1.8, 1.5, 1.2]}}, "from_the_gas": {"about": "Of an ideal gas that is trapped at every collision, and then either leaves or takes this step, on 15 sites a nm².", "collisions_per_site_and_s_at_10_Pa": [7600.0, 6900.0, 6400.0], "log10_chance_per_collision": {"rev-vdW-DF2": [0.0, 0.0, 0.0], "r²SCAN+rVV10": [0.0, 0.0, 0.0], "optB88-vdW": [0.0, 0.0, 0.0], "RPBE": [0.0, 0.0, 0.0], "range": [0.0, 0.0, 0.0], "range_without_RPBE": [0.0, 0.0, 0.0]}}}, "in_rev-vdW-DF2": {"apart": {"Al(CH3)Cl2*": "Al to 3 Rh; Cl to 2 Rh; Cl to 1 Rh", "Al(CH3)Cl*": "Al to 4 Rh; Cl to 2 Rh", "Cl*": "Cl to 4 Rh"}, "along_the_path": {"before": {"eV_against_the_top_on_the_structures_mesh": -0.07, "parting_Al1–Cl7_Å": 2.37, "bonded": "Al to 3 Rh; Cl to 1 Rh; Cl to 2 Rh"}, "top": {"eV_against_the_top_on_the_structures_mesh": 0.0, "parting_Al1–Cl7_Å": 2.64, "bonded": "Al to 3 Rh; Cl to 1 Rh; Cl to 2 Rh"}, "after": {"eV_against_the_top_on_the_structures_mesh": -0.19, "parting_Al1–Cl7_Å": 3.33, "bonded": "Al to 2 Rh; Cl to 1 Rh; Cl to 4 Rh"}}, "at_the_top": {"bonds_to_the_slab_Å": {"Al1–Rh(s)": [2.45, 2.67, 3.11], "Cl6–Rh(s)": [2.43], "Cl7–Rh(s)": [2.46, 2.48]}, "own_bonds_Å": {"Al1–C2": 1.96, "C2–H3": 1.1, "C2–H4": 1.1, "C2–H5": 1.1, "Al1–Cl6": 2.29, "Al1–Cl7": 2.64}, "bader_charge_e": 0.25, "bader_charges_e": {"Al1": 2.1, "C2": -0.7, "H3": 0.01, "H4": 0.01, "H5": 0.01, "Cl6": -0.66, "Cl7": -0.52}, "work_function_eV": {"clean": 5.37, "with_it": 5.21}, "d_band_centre_of_the_bonded_atoms_when_clean_eV": -1.69, "largest_move_of_a_slab_atom_Å": 0.11, "wavenumbers_cm-1": "78i 36 65 82 99 108 126 131 192 206 240 323 625 644 665 1160 1392 1397 2936 3018 3024", "structure_Å": "Al1 0.00 0.00 2.11; C2 0.07 -0.99 3.79; H3 0.62 -0.43 4.56; H4 -0.95 -1.18 4.16; H5 0.56 -1.96 3.64; Cl6 -0.77 2.12 2.52; Cl7 2.51 0.80 1.91; Rh(s) 1.63 -0.60 0.08; Rh(s) -1.04 -0.57 -0.03; Rh(s) -1.05 2.13 0.10; Rh(s) 1.68 2.20 0.04"}}, "notes": ["No barrier was sought between the gas and its adsorbed state."], "run_times": ["a search for a fragment's poses with the learned potential PET-MAD (87 atoms): 594 s on 16 vCPUs (Intel Xeon).", "a search for a step's saddles with the learned potential PET-MAD (87 atoms): 1,307 s on 16 vCPUs (AMD EPYC).", "rev-vdW-DF2 search for a saddle and its ends in our DFT code, with the learned potential PET-MAD choosing the steps, 2 runs (87 atoms): 833 to 1,517 s each on 16 vCPUs (AMD EPYC).", "rev-vdW-DF2 relaxation of a slab in our DFT code (80 atoms): 67 s on 16 vCPUs (Intel Xeon).", "rev-vdW-DF2 single point on a slab in our DFT code, with a search for lower electronic states, 3 runs (80 to 87 atoms): 36 to 509 s each on 16 vCPUs (AMD EPYC).", "r²SCAN+rVV10 single point on a slab in our DFT code, with a search for lower electronic states, 2 runs (80 to 87 atoms): 157 to 463 s each on 16 vCPUs (AMD EPYC, Intel Xeon).", "optB88-vdW single point on a slab in our DFT code, with a search for lower electronic states, 2 runs (80 to 87 atoms): 77 to 129 s each on 16 vCPUs (AMD EPYC, Intel Xeon).", "RPBE single point on a slab in our DFT code, with a search for lower electronic states, 2 runs (80 to 87 atoms): 98 to 153 s each on 16 vCPUs (Intel Xeon).", "searches for saddles and their ends with a learned potential, and not DFT (87 atoms): 16 s on one shared H100.", "rev-vdW-DF2 force constants of an adsorbate by finite differences in our DFT code, 2 runs (87 atoms): 405 to 898 s each on 16 vCPUs (AMD EPYC, Intel Xeon)."]}